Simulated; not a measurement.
{"formula": "Sr6IrAu3", "space_group": "P2_1/c", "property": "relaxed structure and formation energy", "method": {"name": "r²SCAN", "program": "our DFT code", "known_error": "On alloys and other crystals with few anions or none in our tests, it missed measured formation enthalpies by 0.05 eV per atom and volumes by 1.5% on average. Its competing phases and elements may have used any of our builds. Put on one zero, their energies agreed within 0.13 meV per atom in nine of ten, but about one magnetic run in fifty ended in another state."}, "notes": ["The values with spin–orbit coupling rest on a further run, with no atom moved. All the others leave it out. In our tests on six compounds, our DFT code and VASP differed by 0.01 eV per atom on average in the coupling's effect on the formation energy.", "The hull is built from a list of measured and predicted phases of these elements, in the same method. Most of those were relaxed by a learned potential and then loosely by DFT, which in a few left the potential's cell as it was.", "In our tests the cohesive energies of 22 transition metals missed by 0.4 eV per atom on average, and a compound carries its elements' errors in proportion.", "The states at the Fermi level are averaged over about 0.1 eV.", "A label such as Sr1 counts that element's sites, in the structure's order.", "The formation energy is relative to fcc Sr (ferromagnetic in r²SCAN, unlike the real metal; the moments lower that metal by about 8 meV per Sr atom), fcc Ir and fcc Au.", "Our list of phases has no other structure of this formula, so none was compared."], "structure": {"cell": {"a": 7.564, "b": 8.236, "c": 13.108, "beta": 122.54}, "sites": [["Sr", "4e", 0.0883, 0.0524, 0.2428], ["Sr", "4e", 0.237, 0.6928, 0.0747], ["Sr", "4e", 0.3793, 0.1716, 0.0635], ["Ir", "2a", 0, 0, 0], ["Au", "2d", 0.5, 0, 0.5], ["Au", "4e", 0.3091, 0.1079, 0.7603]], "relaxed_in": "r²SCAN", "before_relaxation": {"source": "a calculated one from the Alexandria database", "space_group": "P2_1/c", "cell": {"a": 7.602, "b": 8.297, "c": 13.154, "beta": 122.48}, "sites": [["Sr", "4e", 0.0877, 0.0511, 0.2431], ["Sr", "4e", 0.2336, 0.6921, 0.0739], ["Sr", "4e", 0.3801, 0.1707, 0.063], ["Ir", "2a", 0, 0, 0], ["Au", "2d", 0.5, 0, 0.5], ["Au", "4e", 0.3094, 0.1097, 0.7602]]}}, "values": {"formation_energy_eV_per_atom": -0.527, "energy_above_hull_meV_per_atom": 68, "cohesive_energy_eV_per_atom": 3.34, "band_gap_eV": 0.0, "states_at_fermi_level_per_eV_per_atom": 0.4, "unenhanced_sommerfeld_coefficient_mJ_per_K2_per_mol_of_atoms": 0.94, "density_g_per_cm3": 6.31, "volume_Å3_per_atom": 34.42, "magnetic_order": "none", "formation_energy_with_spin_orbit_eV_per_atom": -0.505, "band_gap_with_spin_orbit_eV": 0.0, "states_at_fermi_level_with_spin_orbit_per_eV_per_atom": 0.42, "dimensions_of_bonding": 3, "is_polar": false, "nearest_neighbours_Å": {"Sr–Ir": 2.89, "Sr–Au": 3.09}, "neighbours": {"Sr1": "1 Ir at 2.91 Å and 3 Au (1 at 3.16, 1 at 3.20 and 1 at 3.26 Å)", "Sr2": "1 Ir at 2.95 Å, 4 Au (3 at 3.09 to 3.34 and 1 at 4.16 Å) and 9 Sr at 4.02 to 4.41 Å", "Sr3": "1 Ir at 2.89 Å and 4 Au at 3.11 to 3.75 Å", "Ir": "6 Sr (2 at 2.89, 2 at 2.91 and 2 at 2.95 Å) [octahedron]", "Au1": "6 Sr (2 at 3.09, 2 at 3.11 and 2 at 3.16 Å) [octahedron, angles 84 to 96°]", "Au2": "8 Sr at 3.20 to 4.16 Å"}, "lowest_mixture_of_other_formulas": [{"formula": "Sr3Au2", "space_group": "R-3", "share_of_atoms": 0.5, "formation_energy_eV_per_atom": -0.693, "structure_is_from": "the Materials Project"}, {"formula": "Sr2Au", "space_group": "Pbca", "share_of_atoms": 0.3, "formation_energy_eV_per_atom": -0.59, "structure_is_by_analogy": true}, {"formula": "SrIr", "space_group": "P6_3/mmc", "share_of_atoms": 0.2, "formation_energy_eV_per_atom": -0.361, "structure_is_by_analogy": true}], "energy_above_that_mixture_meV_per_atom": 68}, "notes_on_the_results": {"notes": ["DFT reaches this structure both by itself and after a learned potential has taken the relaxation's first steps. No distortion of lower symmetry was looked for, except any that an order of spins or orbitals brings, so the crystal may be unstable against one.", "No lower state came from starting with parallel spins."]}, "run_times": {"relaxation_and_ground_state": ["The learned potential PET-MAD, first guess at the structure, which DFT may not use (20 atoms): 13 s on 4 vCPUs (Intel Xeon).", "Our DFT code, r²SCAN single point, 6 runs (20 atoms): from 14 s (18 k-points, spin-polarised) to 46 s (60 k-points, spin-polarised, light settings) on 16 vCPUs, summing to 2.8 min.", "Our DFT code, r²SCAN relaxation, 2 runs (20 atoms): 18 s (24 k-points, 4 steps) and 48 s (60 k-points, 5 steps) on 16 vCPUs (Intel Xeon).", "Our DFT code, r²SCAN single point with band energies (20 atoms, 72 k-points, bands at 119 k-points): 66 s on 16 vCPUs (Intel Xeon).", "Our DFT code, r²SCAN single point with density of states (20 atoms, 36 k-points, 288-point k-mesh for the density of states): 43 s on 16 vCPUs (Intel Xeon).", "Our DFT code, r²SCAN+SOC single point with density of states (20 atoms, 36 k-points, 288-point k-mesh for the density of states): 1.9 min on 16 vCPUs (Intel Xeon).", "Together these used 2.0 vCPU-hours."]}}